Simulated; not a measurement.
{"formula": "Ge2S3", "space_group": "Pnma", "property": "self-trapping of a carrier as a small polaron", "of": {"carrier": "electron"}, "method": {"name": "r²SCAN+rVV10 supercell at one k-point, searched from several distortions in PBEsol, with the carrier's self-interaction avoided by taking its energy from an orbital of the distorted, neutral cell and its forces from a run with a twentieth of it, and corrected for the cell's size", "program": "VASP 6.6.1, with our DFT code for the permittivities, and pydefect 0.10.1 for the correction", "known_error": "In 34 cases in oxides and halides, of which only three were free holes, it agreed with measurement on whether a carrier traps itself."}, "caution": "Some of these results are doubtful; see the notes after them.", "structure": {"cell": {"a": 8.741, "b": 3.472, "c": 13.639}, "sites": [["Ge", "4c", 0.0546, 0.25, 0.1631], ["Ge", "4c", 0.1523, 0.25, 0.5518], ["S", "4c", 0.025, 0.25, 0.3962], ["S", "4c", 0.1759, 0.25, -0.0011], ["S", "4c", 0.2664, 0.25, 0.709]], "relaxed_in": "r²SCAN+rVV10", "starting_structure": "a guess, made by putting other elements into another crystal's structure, and relaxing or resizing it with learned potentials"}, "values": {"trapping_energy_eV": null}, "ground_state": {"method": "r²SCAN+rVV10", "program": "our DFT code", "energy_above_hull_meV_per_atom": 83, "magnetic_order": "none"}, "notes_on_the_results": {"notes": ["The supercell has 80 atoms, and its images lie 11.2 Å apart. In that cell, at one mean-value k-point, away from Γ, VASP relaxed three starting distortions with PBEsol. In r²SCAN+rVV10, at that k-point, the undistorted cell's lowest empty orbital is 51% on S and 49% on Ge, counting only what lies within spheres about the atoms, which would miss much of it if it is s-like. The electron's level is the energy of the lowest empty orbital of the distorted, neutral cell.", "Self-trapping energy: not settled, since from one starting structure its level reached the other band edge, which a semilocal gap puts too near, and the method can't follow it there.", "No starting structure that finished left the electron localised.", "The remaining notes are on the crystal's structure and ground state.", "At its size, the gap in r²SCAN+rVV10 is typically 20 to 40% too narrow, by our tests, and can be under half the real one."]}, "run_times": {"this_property": ["Our DFT code, r²SCAN single point, 2 runs (20 atoms): 10 s (20 k-points) and 21 s (96 k-points) on 4 vCPUs.", "Our DFT code, r²SCAN single point with band energies, 2 runs (20 atoms, 60 k-points): 8 s (bands at 26 k-points) and 14 s (bands at 85 k-points) on 16 vCPUs (AMD EPYC).", "Our DFT code, r²SCAN single point with band energies (20 atoms, 60 k-points, bands at 7 k-points): 15 s on 4 vCPUs (AMD EPYC).", "Our DFT code, r²SCAN DFPT Γ-point phonons, permittivity and Born charges with their ground state (20 atoms, 96 k-points, further k-points of its own for the field's response): 1.8 min on 16 vCPUs (AMD EPYC)."]}}